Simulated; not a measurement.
{"material": "amorphous Si₀.₉Al₀.₁O₁.₄₂N₀.₃₅ on GaN", "family": "amorphous insulators on GaN and silicon carbide", "design": {"channel": "GaN", "host": "Si", "guest": "Al", "share": 0.1, "nitrogen": 0.2}, "what": "one periodic stack of amorphous Si₀.₉Al₀.₁O₁.₄₂N₀.₃₅ and GaN(0001), with two interfaces", "formula": "Al5Ga120H18N139O76Si44", "method": "Quenched from the melt with the learned potential PET-MAD, and partly relaxed in r²SCAN with the channel's inner planes held. The barriers use this stack's line-up, HSE06 edges for the channel, and dielectric-dependent PBE0 edges for the vibrating glass. The channel is two mirrored halves, whose backs are capped with hydrogen and face each other across a gap.", "check_against_measurements": {"summary": "Barriers for holes were compared with 18 photoemission values from three groups, mostly of simple oxides on GaN. A change of insulator within one group's values was 0.63 eV off, against 1.03 eV for predicting no change, but among the metal oxides alone it was hardly better than predicting no change. Barriers for electrons failed the same check (1.6 eV off, no better than no change), and oxynitrides, the interface's own dipole and the other properties are unchecked.", "properties": {"barrier for holes": {"bar": "missed, with an error in a change of 0.63 eV, where 0.5 was allowed and predicting no change gives 1.03", "least_change_taken_as_resolved": "0.65 eV"}}, "failed": {"barrier for electrons": "an error in a change of 1.63 eV, against a bar of 0.50 and 1.60 for predicting no change"}}, "known_limit": "Against 12 measured cases on GaN and SiC, ten of this method's conduction edges were within about 0.8 eV, as often high as low. MgO's was about 3 eV too low, and that of an oxide of Al and Ti 1.5 eV too high. So a change in the barrier for electrons between insulators was no better than predicting none.", "caveats": ["By our own rule, a cell is partly crystallised if its cations' strongest Bragg peak is over half a perfect crystal's. Glassy ones have 0.15 to 0.4 of it, and some lie between.", "The hybrid's gaps of these glasses can miss those of real films by about 2 eV either way. Silica's is 9.9 eV against a measured 8.9 (Afanas'ev and Stesmans, 2000), and MgO's barriers on GaN are 2.3 eV for holes and 0.1 for electrons, against a measured 1.2 and 2.8 (Supardan and colleagues, 2019)."], "against_photoemission": "This very pair wasn't compared. In the check's SiO₂ on GaN, the barrier for holes is within 0.1 eV of the median of 2 series of measurements (whose values span 1.2 eV). Nitrogen moves the valence edge, and this design may miss by another amount.", "quench_ps": 13.8, "partly_crystallised": false, "strongest_bragg_peak_of_the_cations": 0.166, "barriers_ev": {"electrons": null, "holes": null}, "r2scan_gap_at_one_k_point_ev": 0.199, "largest_force_left_ev_angstrom": 0.011, "structure_from_learned_potential": {"lattice_angstrom": [[9.567, 5.524, 0.0], [-9.567, 5.524, 0.0], [0.0, 0.0, 48.122]], "sites_fractional": [["Ga", 0.9994, 0.4988, 0.5789], ["Ga", 0.1696, 0.841, 0.5852], ["Ga", 0.0145, 0.0074, 0.5825], ["Ga", 0.1595, 0.3293, 0.5805], ["Ga", 0.3342, 0.6676, 0.5813], ["Ga", 0.3384, 0.1742, 0.5827], ["Ga", 0.4981, 0.5071, 0.5843], ["Ga", 0.6815, 0.8381, 0.5841], ["Ga", 0.5016, 0.0049, 0.586], ["Ga", 0.6672, 0.3345, 0.5779], ["Ga", 0.837, 0.666, 0.5807], ["Ga", 0.8358, 0.164, 0.584], ["N", 0.1692, 0.6715, 0.5713], ["N", 0.3366, 0.0037, 0.5703], ["N", 0.1756, 0.1741, 0.5679], ["N", 0.3289, 0.4999, 0.5695], ["N", 0.5075, 0.8368, 0.5731], ["N", 0.5045, 0.3455, 0.5688], ["N", 0.6685, 0.6694, 0.5703], ["N", 0.8428, 0.0017, 0.57], ["N", 0.6675, 0.1646, 0.5697], ["N", 0.8354, 0.5002, 0.5675], ["N", 0.0032, 0.8344, 0.5694], ["N", 0.9932, 0.3313, 0.5674], ["Ga", 0.1673, 0.6686, 0.5289], ["Ga", 0.3339, 0.0007, 0.5297], ["Ga", 0.1681, 0.1672, 0.5282], ["Ga", 0.3329, 0.4992, 0.5287], ["Ga", 0.5021, 0.8353, 0.5298], ["Ga", 0.4993, 0.335, 0.5285], ["Ga", 0.6663, 0.6668, 0.5292], ["Ga", 0.8351, 0.0003, 0.5292], ["Ga", 0.6669, 0.165, 0.5291], ["Ga", 0.8334, 0.5002, 0.5273], ["Ga", 0.0012, 0.8343, 0.529], ["Ga", 0.9984, 0.332, 0.5278], ["N", 0.0, 0.5, 0.5158], ["N", 0.1667, 0.8333, 0.5158], ["N", 0.0, 0.0, 0.5158], ["N", 0.1667, 0.3333, 0.5158], ["N", 0.3333, 0.6667, 0.5158], ["N", 0.3333, 0.1667, 0.5158], ["N", 0.5, 0.5, 0.5158], ["N", 0.6667, 0.8333, 0.5158], ["N", 0.5, 0.0, 0.5158], ["N", 0.6667, 0.3333, 0.5158], ["N", 0.8333, 0.6667, 0.5158], ["N", 0.8333, 0.1667, 0.5158], ["Ga", 0.0, 0.5, 0.4751], ["Ga", 0.1667, 0.8333, 0.4751], ["Ga", 0.0, 0.0, 0.4751], ["Ga", 0.1667, 0.3333, 0.4751], ["Ga", 0.3333, 0.6667, 0.4751], ["Ga", 0.3333, 0.1667, 0.4751], ["Ga", 0.5, 0.5, 0.4751], ["Ga", 0.6667, 0.8333, 0.4751], ["Ga", 0.5, 0.0, 0.4751], ["Ga", 0.6667, 0.3333, 0.4751], ["Ga", 0.8333, 0.6667, 0.4751], ["Ga", 0.8333, 0.1667, 0.4751], ["N", 0.1667, 0.6667, 0.4618], ["N", 0.3333, 1.0, 0.4618], ["N", 0.1667, 0.1667, 0.4618], ["N", 0.3333, 0.5, 0.4618], ["N", 0.5, 0.8333, 0.4618], ["N", 0.5, 0.3333, 0.4618], ["N", 0.6667, 0.6667, 0.4618], ["N", 0.8333, 1.0, 0.4618], ["N", 0.6667, 0.1667, 0.4618], ["N", 0.8333, 0.5, 0.4618], ["N", 0.0, 0.8333, 0.4618], ["N", 1.0, 0.3333, 0.4618], ["Ga", 0.1667, 0.6667, 0.4211], ["Ga", 0.3333, 1.0, 0.4211], ["Ga", 0.1667, 0.1667, 0.4211], ["Ga", 0.3333, 0.5, 0.4211], ["Ga", 0.5, 0.8333, 0.4211], ["Ga", 0.5, 0.3333, 0.4211], ["Ga", 0.6667, 0.6667, 0.4211], ["Ga", 0.8333, 1.0, 0.4211], ["Ga", 0.6667, 0.1667, 0.4211], ["Ga", 0.8333, 0.5, 0.4211], ["Ga", 0.0, 0.8333, 0.4211], ["Ga", 1.0, 0.3333, 0.4211], ["N", 0.0, 0.5, 0.4078], ["N", 0.1667, 0.8333, 0.4078], ["N", 0.0, 0.0, 0.4078], ["N", 0.1667, 0.3333, 0.4078], ["N", 0.3333, 0.6667, 0.4078], ["N", 0.3333, 0.1667, 0.4078], ["N", 0.5, 0.5, 0.4078], ["N", 0.6667, 0.8333, 0.4078], ["N", 0.5, 0.0, 0.4078], ["N", 0.6667, 0.3333, 0.4078], ["N", 0.8333, 0.6667, 0.4078], ["N", 0.8333, 0.1667, 0.4078], ["Ga", 0.0, 0.5, 0.3672], ["Ga", 0.1667, 0.8333, 0.3672], ["Ga", 0.0, 0.0, 0.3672], ["Ga", 0.1667, 0.3333, 0.3672], ["Ga", 0.3333, 0.6667, 0.3672], ["Ga", 0.3333, 0.1667, 0.3672], ["Ga", 0.5, 0.5, 0.3672], ["Ga", 0.6667, 0.8333, 0.3672], ["Ga", 0.5, 0.0, 0.3672], ["Ga", 0.6667, 0.3333, 0.3672], ["Ga", 0.8333, 0.6667, 0.3672], ["Ga", 0.8333, 0.1667, 0.3672], ["N", 0.1667, 0.6667, 0.3539], ["N", 0.3333, 1.0, 0.3539], ["N", 0.1667, 0.1667, 0.3539], ["N", 0.3333, 0.5, 0.3539], ["N", 0.5, 0.8333, 0.3539], ["N", 0.5, 0.3333, 0.3539], ["N", 0.6667, 0.6667, 0.3539], ["N", 0.8333, 1.0, 0.3539], ["N", 0.6667, 0.1667, 0.3539], ["N", 0.8333, 0.5, 0.3539], ["N", 0.0, 0.8333, 0.3539], ["N", 1.0, 0.3333, 0.3539], ["H", 0.3333, 1.0, 0.3327], ["H", 0.1667, 0.1667, 0.3327], ["H", 0.3333, 0.5, 0.3327], ["H", 0.5, 0.8333, 0.3327], ["H", 0.6667, 0.6667, 0.3327], ["H", 0.6667, 0.1667, 0.3327], ["H", 0.8333, 0.5, 0.3327], ["H", 0.0, 0.8333, 0.3327], ["H", 1.0, 0.3333, 0.3327], ["Ga", 0.0042, 0.4948, 0.0001], ["Ga", 0.1591, 0.8205, 0.998], ["Ga", 0.9881, 0.9899, 0.9998], ["Ga", 0.1672, 0.3249, 0.9975], ["Ga", 0.3321, 0.6683, 0.0003], ["Ga", 0.3274, 0.1608, 0.9997], ["Ga", 0.5001, 0.5, 0.0065], ["Ga", 0.6593, 0.8365, 0.0051], ["Ga", 0.4945, 0.0015, 0.0015], ["Ga", 0.6638, 0.3283, 0.9972], ["Ga", 0.8276, 0.6624, 0.9996], ["Ga", 0.837, 0.1698, 0.9991], ["N", 0.1641, 0.6611, 0.0144], ["N", 0.3212, 0.9933, 0.0133], ["N", 0.1603, 0.1571, 0.0122], ["N", 0.3306, 0.4969, 0.0123], ["N", 0.4933, 0.8353, 0.0151], ["N", 0.4966, 0.3296, 0.0129], ["N", 0.6632, 0.6676, 0.0156], ["N", 0.8298, 0.0019, 0.0144], ["N", 0.668, 0.1671, 0.0129], ["N", 0.8321, 0.4951, 0.0106], ["N", 0.9959, 0.8267, 0.0126], ["N", 0.0055, 0.3315, 0.0138], ["Ga", 0.166, 0.6664, 0.0542], ["Ga", 0.3306, 0.9983, 0.0538], ["Ga", 0.1658, 0.1655, 0.0534], ["Ga", 0.3309, 0.4994, 0.0541], ["Ga", 0.4983, 0.8337, 0.0551], ["Ga", 0.5, 0.3311, 0.0544], ["Ga", 0.6677, 0.6675, 0.0557], ["Ga", 0.8343, 0.002, 0.0546], ["Ga", 0.6679, 0.167, 0.0535], ["Ga", 0.8334, 0.499, 0.0529], ["Ga", 0.0005, 0.8328, 0.0533], ["Ga", 0.0009, 0.3331, 0.0538], ["N", 0.0, 0.5, 0.0673], ["N", 0.1667, 0.8333, 0.0673], ["N", 0.0, 0.0, 0.0673], ["N", 0.1667, 0.3333, 0.0673], ["N", 0.3333, 0.6667, 0.0673], ["N", 0.3333, 0.1667, 0.0673], ["N", 0.5, 0.5, 0.0673], ["N", 0.6667, 0.8333, 0.0673], ["N", 0.5, 0.0, 0.0673], ["N", 0.6667, 0.3333, 0.0673], ["N", 0.8333, 0.6667, 0.0673], ["N", 0.8333, 0.1667, 0.0673], ["Ga", 0.0, 0.5, 0.1079], ["Ga", 0.1667, 0.8333, 0.1079], ["Ga", 0.0, 0.0, 0.1079], ["Ga", 0.1667, 0.3333, 0.1079], ["Ga", 0.3333, 0.6667, 0.1079], ["Ga", 0.3333, 0.1667, 0.1079], ["Ga", 0.5, 0.5, 0.1079], ["Ga", 0.6667, 0.8333, 0.1079], ["Ga", 0.5, 0.0, 0.1079], ["Ga", 0.6667, 0.3333, 0.1079], ["Ga", 0.8333, 0.6667, 0.1079], ["Ga", 0.8333, 0.1667, 0.1079], ["N", 0.1667, 0.6667, 0.1212], ["N", 0.3333, 1.0, 0.1212], ["N", 0.1667, 0.1667, 0.1212], ["N", 0.3333, 0.5, 0.1212], ["N", 0.5, 0.8333, 0.1212], ["N", 0.5, 0.3333, 0.1212], ["N", 0.6667, 0.6667, 0.1212], ["N", 0.8333, 1.0, 0.1212], ["N", 0.6667, 0.1667, 0.1212], ["N", 0.8333, 0.5, 0.1212], ["N", 0.0, 0.8333, 0.1212], ["N", 1.0, 0.3333, 0.1212], ["Ga", 0.1667, 0.6667, 0.1619], ["Ga", 0.3333, 1.0, 0.1619], ["Ga", 0.1667, 0.1667, 0.1619], ["Ga", 0.3333, 0.5, 0.1619], ["Ga", 0.5, 0.8333, 0.1619], ["Ga", 0.5, 0.3333, 0.1619], ["Ga", 0.6667, 0.6667, 0.1619], ["Ga", 0.8333, 1.0, 0.1619], ["Ga", 0.6667, 0.1667, 0.1619], ["Ga", 0.8333, 0.5, 0.1619], ["Ga", 0.0, 0.8333, 0.1619], ["Ga", 1.0, 0.3333, 0.1619], ["N", 0.0, 0.5, 0.1752], ["N", 0.1667, 0.8333, 0.1752], ["N", 0.0, 0.0, 0.1752], ["N", 0.1667, 0.3333, 0.1752], ["N", 0.3333, 0.6667, 0.1752], ["N", 0.3333, 0.1667, 0.1752], ["N", 0.5, 0.5, 0.1752], ["N", 0.6667, 0.8333, 0.1752], ["N", 0.5, 0.0, 0.1752], ["N", 0.6667, 0.3333, 0.1752], ["N", 0.8333, 0.6667, 0.1752], ["N", 0.8333, 0.1667, 0.1752], ["Ga", 0.0, 0.5, 0.2159], ["Ga", 0.1667, 0.8333, 0.2159], ["Ga", 0.0, 0.0, 0.2159], ["Ga", 0.1667, 0.3333, 0.2159], ["Ga", 0.3333, 0.6667, 0.2159], ["Ga", 0.3333, 0.1667, 0.2159], ["Ga", 0.5, 0.5, 0.2159], ["Ga", 0.6667, 0.8333, 0.2159], ["Ga", 0.5, 0.0, 0.2159], ["Ga", 0.6667, 0.3333, 0.2159], ["Ga", 0.8333, 0.6667, 0.2159], ["Ga", 0.8333, 0.1667, 0.2159], ["N", 0.1667, 0.6667, 0.2292], ["N", 0.3333, 1.0, 0.2292], ["N", 0.1667, 0.1667, 0.2292], ["N", 0.3333, 0.5, 0.2292], ["N", 0.5, 0.8333, 0.2292], ["N", 0.5, 0.3333, 0.2292], ["N", 0.6667, 0.6667, 0.2292], ["N", 0.8333, 1.0, 0.2292], ["N", 0.6667, 0.1667, 0.2292], ["N", 0.8333, 0.5, 0.2292], ["N", 0.0, 0.8333, 0.2292], ["N", 1.0, 0.3333, 0.2292], ["H", 0.3333, 1.0, 0.2504], ["H", 0.1667, 0.1667, 0.2504], ["H", 0.3333, 0.5, 0.2504], ["H", 0.5, 0.8333, 0.2504], ["H", 0.6667, 0.6667, 0.2504], ["H", 0.6667, 0.1667, 0.2504], ["H", 0.8333, 0.5, 0.2504], ["H", 0.0, 0.8333, 0.2504], ["H", 1.0, 0.3333, 0.2504], ["O", 0.7946, 0.2278, 0.6822], ["Si", 0.7075, 0.6714, 0.6971], ["Si", 0.8833, 0.1807, 0.8955], ["Si", 0.4876, 0.9326, 0.8406], ["N", 0.3833, 0.7427, 0.8382], ["O", 0.566, 0.514, 0.8911], ["O", 0.4899, 0.1213, 0.9165], ["O", 0.7253, 0.1298, 0.9062], ["Si", 0.9098, 0.2612, 0.7812], ["Si", 0.5279, 0.2007, 0.6318], ["O", 0.9624, 0.4606, 0.6197], ["O", 0.5133, 0.8903, 0.923], ["N", 0.1196, 0.5836, 0.8038], ["O", 0.4111, 0.2263, 0.6181], ["O", 0.0539, 0.8236, 0.7479], ["Si", 0.3943, 0.4686, 0.6975], ["N", 0.3307, 0.8925, 0.7355], ["O", 0.7163, 0.8191, 0.7015], ["N", 0.3383, 0.6999, 0.9621], ["O", 0.5365, 0.2392, 0.6656], ["N", 0.1873, 0.2155, 0.7594], ["O", 0.0626, 0.4856, 0.9614], ["O", 0.3742, 0.8889, 0.6755], ["O", 0.5778, 0.8611, 0.7544], ["Si", 0.1852, 0.8013, 0.7557], ["O", 0.5518, 0.5928, 0.7642], ["Si", 0.1773, 0.653, 0.948], ["N", 0.2003, 0.0731, 0.81], ["O", 0.6391, 0.8286, 0.9654], ["Al", 0.6244, 0.684, 0.9025], ["O", 0.9765, 0.8505, 0.6545], ["N", 0.1601, 0.295, 0.9582], ["Si", 0.5463, 0.7311, 0.7746], ["O", 0.9115, 0.02, 0.8166], ["Si", 0.3807, 0.4168, 0.8282], ["O", 0.3564, 0.3184, 0.6837], ["Si", 0.6775, 0.6842, 0.8233], ["N", 0.0156, 0.3279, 0.912], ["O", 0.4173, 0.0072, 0.8229], ["O", 0.1211, 0.0599, 0.9261], ["O", 0.878, 0.2148, 0.9622], ["O", 0.0373, 0.9468, 0.8514], ["O", 0.957, 0.8009, 0.8932], ["O", 0.7237, 0.3799, 0.7187], ["O", 0.1278, 0.8365, 0.6971], ["O", 0.0457, 0.3678, 0.6647], ["Si", 0.8488, 0.9795, 0.7039], ["Si", 0.5664, 0.4721, 0.7819], ["O", 0.6842, 0.5634, 0.8056], ["O", 0.4779, 0.5623, 0.6199], ["O", 0.9305, 0.6386, 0.8501], ["Si", 0.2972, 0.9186, 0.7016], ["O", 0.6278, 0.9413, 0.6599], ["O", 0.079, 0.4773, 0.8569], ["O", 0.2693, 0.4703, 0.8212], ["N", 0.6067, 0.1369, 0.7476], ["Al", 0.1489, 0.4908, 0.8933], ["O", 0.0758, 0.2846, 0.6149], ["Si", 0.4391, 0.662, 0.8616], ["O", 0.7702, 0.0405, 0.7231], ["O", 0.2925, 0.4441, 0.7234], ["O", 0.172, 0.6291, 0.915], ["N", 0.8642, 0.3798, 0.7685], ["Si", 0.227, 0.2108, 0.9377], ["Si", 0.0654, 0.0693, 0.8301], ["O", 0.3826, 0.5622, 0.6719], ["Si", 0.9996, 0.8252, 0.7169], ["Si", 0.2508, 0.9434, 0.8154], ["Si", 0.7104, 0.3251, 0.7499], ["Si", 0.8272, 0.4838, 0.6316], ["Al", 0.9651, 0.9465, 0.9093], ["O", 0.2265, 0.5399, 0.6268], ["O", 0.4686, 0.0281, 0.9655], ["O", 0.5805, 0.769, 0.8767], ["Al", 0.724, 0.3311, 0.6856], ["O", 0.1205, 0.7493, 0.9619], ["O", 0.8826, 0.2267, 0.8634], ["N", 0.3249, 0.5233, 0.8809], ["N", 0.8955, 0.0647, 0.6718], ["O", 0.7726, 0.8577, 0.6263], ["O", 0.5123, 0.5868, 0.8366], ["Si", 0.0458, 0.5101, 0.7725], ["O", 0.9487, 0.2972, 0.8132], ["O", 0.9766, 0.9582, 0.7148], ["O", 0.7843, 0.7531, 0.8481], ["N", 0.8327, 0.6301, 0.6189], ["O", 0.8496, 0.6848, 0.7104], ["N", 0.414, 0.3546, 0.7986], ["Si", 0.3711, 0.1829, 0.6806], ["Si", 0.9439, 0.2339, 0.6853], ["Si", 0.8243, 0.7476, 0.641], ["O", 0.7603, 0.6608, 0.9647], ["O", 0.3848, 0.6735, 0.7836], ["O", 0.6841, 0.3345, 0.6189], ["Si", 0.7559, 0.9786, 0.8073], ["O", 0.1736, 0.8197, 0.8377], ["O", 0.7948, 0.1054, 0.6203], ["Si", 0.6805, 0.0293, 0.7499], ["O", 0.3442, 0.1826, 0.958], ["O", 0.3222, 0.3104, 0.9125], ["N", 0.0245, 0.2478, 0.7147], ["O", 0.1181, 0.6328, 0.7498], ["Si", 0.0248, 0.3219, 0.9471], ["O", 0.7089, 0.6545, 0.6636], ["O", 0.8157, 0.4728, 0.6639], ["O", 0.2496, 0.0632, 0.661], ["O", 0.0772, 0.3738, 0.7662], ["O", 0.5581, 0.5439, 0.7068], ["O", 0.7764, 0.815, 0.9209], ["O", 0.6457, 0.993, 0.8277], ["O", 0.9137, 0.0548, 0.8946], ["N", 0.5008, 0.0386, 0.6254], ["Si", 0.7742, 0.8049, 0.9543], ["Si", 0.2845, 0.1938, 0.7822], ["Si", 0.5589, 0.0291, 0.9043], ["N", 0.6699, 0.8007, 0.8006], ["Si", 0.1498, 0.3073, 0.738], ["O", 0.1771, 0.8559, 0.6232], ["Si", 0.128, 0.9537, 0.6393], ["O", 0.5065, 0.6464, 0.9298], ["O", 0.3759, 0.1309, 0.767], ["O", 0.374, 0.3369, 0.8567], ["Si", 0.3991, 0.4187, 0.8873], ["Si", 0.3863, 0.6026, 0.6397], ["O", 0.6193, 0.3048, 0.9603], ["N", 0.7917, 0.0888, 0.7782], ["Si", 0.4775, 0.9124, 0.6492], ["O", 0.916, 0.939, 0.9644], ["Al", 0.0728, 0.6345, 0.8374], ["Si", 0.4883, 0.7659, 0.9439], ["Si", 0.9375, 0.7811, 0.8606], ["Si", 0.0736, 0.4039, 0.633], ["Si", 0.4888, 0.1622, 0.9488], ["Si", 0.0146, 0.3116, 0.8435], ["O", 0.5022, 0.9806, 0.8728], ["O", 0.0951, 0.0406, 0.6168], ["O", 0.426, 0.7646, 0.6324], ["O", 0.2309, 0.8594, 0.7863], ["Si", 0.7795, 0.0022, 0.6451], ["N", 0.3797, 0.0981, 0.7085], ["O", 0.6197, 0.3873, 0.764], ["Si", 0.2878, 0.6218, 0.811], ["Si", 0.4293, 0.074, 0.7419], ["O", 0.1032, 0.2259, 0.8423]]}, "structure_after_r2scan": {"lattice_angstrom": [[9.567, 5.524, 0.0], [-9.567, 5.524, 0.0], [0.0, 0.0, 48.122]], "sites_fractional": [["Ga", 0.9991, 0.4996, 0.5796], ["Ga", 0.1696, 0.8419, 0.5858], ["Ga", 0.0146, 0.0087, 0.5831], ["Ga", 0.161, 0.331, 0.5809], ["Ga", 0.331, 0.6647, 0.5833], ["Ga", 0.3366, 0.1734, 0.5839], ["Ga", 0.4983, 0.5072, 0.5842], ["Ga", 0.6813, 0.8389, 0.5853], ["Ga", 0.501, 0.0048, 0.5865], ["Ga", 0.6669, 0.3356, 0.5788], ["Ga", 0.837, 0.6675, 0.5813], ["Ga", 0.8342, 0.1646, 0.5838], ["N", 0.1684, 0.6719, 0.5713], ["N", 0.3365, 0.0044, 0.5705], ["N", 0.1755, 0.1755, 0.568], ["N", 0.3294, 0.5011, 0.5694], ["N", 0.5053, 0.8355, 0.5735], ["N", 0.5042, 0.3452, 0.5689], ["N", 0.6688, 0.6708, 0.5704], ["N", 0.8422, 0.0021, 0.57], ["N", 0.6667, 0.1658, 0.5697], ["N", 0.8352, 0.5009, 0.5678], ["N", 0.0036, 0.8359, 0.5696], ["N", 0.9936, 0.3322, 0.5679], ["Ga", 0.1678, 0.669, 0.5294], ["Ga", 0.3339, 0.0009, 0.5301], ["Ga", 0.1682, 0.1676, 0.5285], ["Ga", 0.3329, 0.4998, 0.529], ["Ga", 0.5017, 0.8348, 0.5305], ["Ga", 0.4992, 0.3349, 0.5289], ["Ga", 0.6664, 0.6673, 0.5295], ["Ga", 0.8349, 0.0, 0.5295], ["Ga", 0.6665, 0.1653, 0.5293], ["Ga", 0.8334, 0.5003, 0.5278], ["Ga", 0.0014, 0.8344, 0.5294], ["Ga", 0.9985, 0.3321, 0.5282], ["N", 0.0, 0.5, 0.5158], ["N", 0.1667, 0.8333, 0.5158], ["N", 0.0, 0.0, 0.5158], ["N", 0.1667, 0.3333, 0.5158], ["N", 0.3333, 0.6667, 0.5158], ["N", 0.3333, 0.1667, 0.5158], ["N", 0.5, 0.5, 0.5158], ["N", 0.6667, 0.8333, 0.5158], ["N", 0.5, 0.0, 0.5158], ["N", 0.6667, 0.3333, 0.5158], ["N", 0.8333, 0.6667, 0.5158], ["N", 0.8333, 0.1667, 0.5158], ["Ga", 0.0, 0.5, 0.4751], ["Ga", 0.1667, 0.8333, 0.4751], ["Ga", 0.0, 0.0, 0.4751], ["Ga", 0.1667, 0.3333, 0.4751], ["Ga", 0.3333, 0.6667, 0.4751], ["Ga", 0.3333, 0.1667, 0.4751], ["Ga", 0.5, 0.5, 0.4751], ["Ga", 0.6667, 0.8333, 0.4751], ["Ga", 0.5, 0.0, 0.4751], ["Ga", 0.6667, 0.3333, 0.4751], ["Ga", 0.8333, 0.6667, 0.4751], ["Ga", 0.8333, 0.1667, 0.4751], ["N", 0.1667, 0.6667, 0.4618], ["N", 0.3333, 1.0, 0.4618], ["N", 0.1667, 0.1667, 0.4618], ["N", 0.3333, 0.5, 0.4618], ["N", 0.5, 0.8333, 0.4618], ["N", 0.5, 0.3333, 0.4618], ["N", 0.6667, 0.6667, 0.4618], ["N", 0.8333, 1.0, 0.4618], ["N", 0.6667, 0.1667, 0.4618], ["N", 0.8333, 0.5, 0.4618], ["N", 0.0, 0.8333, 0.4618], ["N", 1.0, 0.3333, 0.4618], ["Ga", 0.1667, 0.6667, 0.4211], ["Ga", 0.3333, 1.0, 0.4211], ["Ga", 0.1667, 0.1667, 0.4211], ["Ga", 0.3333, 0.5, 0.4211], ["Ga", 0.5, 0.8333, 0.4211], ["Ga", 0.5, 0.3333, 0.4211], ["Ga", 0.6667, 0.6667, 0.4211], ["Ga", 0.8333, 1.0, 0.4211], ["Ga", 0.6667, 0.1667, 0.4211], ["Ga", 0.8333, 0.5, 0.4211], ["Ga", 0.0, 0.8333, 0.4211], ["Ga", 1.0, 0.3333, 0.4211], ["N", 0.0, 0.5, 0.4078], ["N", 0.1667, 0.8333, 0.4078], ["N", 0.0, 0.0, 0.4078], ["N", 0.1667, 0.3333, 0.4078], ["N", 0.3333, 0.6667, 0.4078], ["N", 0.3333, 0.1667, 0.4078], ["N", 0.5, 0.5, 0.4078], ["N", 0.6667, 0.8333, 0.4078], ["N", 0.5, 0.0, 0.4078], ["N", 0.6667, 0.3333, 0.4078], ["N", 0.8333, 0.6667, 0.4078], ["N", 0.8333, 0.1667, 0.4078], ["Ga", 0.0, 0.5, 0.3672], ["Ga", 0.1667, 0.8333, 0.3672], ["Ga", 0.0, 0.0, 0.3672], ["Ga", 0.1667, 0.3333, 0.3672], ["Ga", 0.3333, 0.6667, 0.3672], ["Ga", 0.3333, 0.1667, 0.3672], ["Ga", 0.5, 0.5, 0.3672], ["Ga", 0.6667, 0.8333, 0.3672], ["Ga", 0.5, 0.0, 0.3672], ["Ga", 0.6667, 0.3333, 0.3672], ["Ga", 0.8333, 0.6667, 0.3672], ["Ga", 0.8333, 0.1667, 0.3672], ["N", 0.1667, 0.6667, 0.3539], ["N", 0.3333, 1.0, 0.3539], ["N", 0.1667, 0.1667, 0.3539], ["N", 0.3333, 0.5, 0.3539], ["N", 0.5, 0.8333, 0.3539], ["N", 0.5, 0.3333, 0.3539], ["N", 0.6667, 0.6667, 0.3539], ["N", 0.8333, 1.0, 0.3539], ["N", 0.6667, 0.1667, 0.3539], ["N", 0.8333, 0.5, 0.3539], ["N", 0.0, 0.8333, 0.3539], ["N", 1.0, 0.3333, 0.3539], ["H", 0.3333, 1.0, 0.3327], ["H", 0.1667, 0.1667, 0.3327], ["H", 0.3333, 0.5, 0.3327], ["H", 0.5, 0.8333, 0.3327], ["H", 0.6667, 0.6667, 0.3327], ["H", 0.6667, 0.1667, 0.3327], ["H", 0.8333, 0.5, 0.3327], ["H", 0.0, 0.8333, 0.3327], ["H", 1.0, 0.3333, 0.3327], ["Ga", 0.0061, 0.4943, 0.9997], ["Ga", 0.1598, 0.8191, 0.9978], ["Ga", 0.9886, 0.9888, 0.9996], ["Ga", 0.1677, 0.3235, 0.9973], ["Ga", 0.3333, 0.6679, 0.0001], ["Ga", 0.3284, 0.1598, 0.9992], ["Ga", 0.5021, 0.5002, 0.0057], ["Ga", 0.6609, 0.8364, 0.0045], ["Ga", 0.4951, 0.0005, 0.0014], ["Ga", 0.6642, 0.3273, 0.9971], ["Ga", 0.8285, 0.6618, 0.9994], ["Ga", 0.8378, 0.1696, 0.999], ["N", 0.1654, 0.6604, 0.0144], ["N", 0.3218, 0.9925, 0.0132], ["N", 0.1614, 0.1559, 0.0122], ["N", 0.3318, 0.496, 0.0123], ["N", 0.495, 0.8349, 0.015], ["N", 0.4973, 0.3292, 0.0128], ["N", 0.6644, 0.6679, 0.0156], ["N", 0.8307, 0.0019, 0.0144], ["N", 0.6687, 0.1665, 0.0129], ["N", 0.8333, 0.4944, 0.0105], ["N", 0.997, 0.8256, 0.0126], ["N", 0.0067, 0.3311, 0.0138], ["Ga", 0.1662, 0.6663, 0.054], ["Ga", 0.3305, 0.9982, 0.0536], ["Ga", 0.1658, 0.1652, 0.0532], ["Ga", 0.3311, 0.4992, 0.0538], ["Ga", 0.4986, 0.8338, 0.0548], ["Ga", 0.4999, 0.3312, 0.0541], ["Ga", 0.6676, 0.6675, 0.0555], ["Ga", 0.8342, 0.002, 0.0543], ["Ga", 0.6679, 0.1669, 0.0533], ["Ga", 0.8336, 0.4988, 0.0527], ["Ga", 0.0006, 0.8326, 0.0532], ["Ga", 0.0011, 0.3331, 0.0536], ["N", 0.0, 0.5, 0.0673], ["N", 0.1667, 0.8333, 0.0673], ["N", 0.0, 0.0, 0.0673], ["N", 0.1667, 0.3333, 0.0673], ["N", 0.3333, 0.6667, 0.0673], ["N", 0.3333, 0.1667, 0.0673], ["N", 0.5, 0.5, 0.0673], ["N", 0.6667, 0.8333, 0.0673], ["N", 0.5, 0.0, 0.0673], ["N", 0.6667, 0.3333, 0.0673], ["N", 0.8333, 0.6667, 0.0673], ["N", 0.8333, 0.1667, 0.0673], ["Ga", 0.0, 0.5, 0.1079], ["Ga", 0.1667, 0.8333, 0.1079], ["Ga", 0.0, 0.0, 0.1079], ["Ga", 0.1667, 0.3333, 0.1079], ["Ga", 0.3333, 0.6667, 0.1079], ["Ga", 0.3333, 0.1667, 0.1079], ["Ga", 0.5, 0.5, 0.1079], ["Ga", 0.6667, 0.8333, 0.1079], ["Ga", 0.5, 0.0, 0.1079], ["Ga", 0.6667, 0.3333, 0.1079], ["Ga", 0.8333, 0.6667, 0.1079], ["Ga", 0.8333, 0.1667, 0.1079], ["N", 0.1667, 0.6667, 0.1212], ["N", 0.3333, 1.0, 0.1212], ["N", 0.1667, 0.1667, 0.1212], ["N", 0.3333, 0.5, 0.1212], ["N", 0.5, 0.8333, 0.1212], ["N", 0.5, 0.3333, 0.1212], ["N", 0.6667, 0.6667, 0.1212], ["N", 0.8333, 1.0, 0.1212], ["N", 0.6667, 0.1667, 0.1212], ["N", 0.8333, 0.5, 0.1212], ["N", 0.0, 0.8333, 0.1212], ["N", 1.0, 0.3333, 0.1212], ["Ga", 0.1667, 0.6667, 0.1619], ["Ga", 0.3333, 1.0, 0.1619], ["Ga", 0.1667, 0.1667, 0.1619], ["Ga", 0.3333, 0.5, 0.1619], ["Ga", 0.5, 0.8333, 0.1619], ["Ga", 0.5, 0.3333, 0.1619], ["Ga", 0.6667, 0.6667, 0.1619], ["Ga", 0.8333, 1.0, 0.1619], ["Ga", 0.6667, 0.1667, 0.1619], ["Ga", 0.8333, 0.5, 0.1619], ["Ga", 0.0, 0.8333, 0.1619], ["Ga", 1.0, 0.3333, 0.1619], ["N", 0.0, 0.5, 0.1752], ["N", 0.1667, 0.8333, 0.1752], ["N", 0.0, 0.0, 0.1752], ["N", 0.1667, 0.3333, 0.1752], ["N", 0.3333, 0.6667, 0.1752], ["N", 0.3333, 0.1667, 0.1752], ["N", 0.5, 0.5, 0.1752], ["N", 0.6667, 0.8333, 0.1752], ["N", 0.5, 0.0, 0.1752], ["N", 0.6667, 0.3333, 0.1752], ["N", 0.8333, 0.6667, 0.1752], ["N", 0.8333, 0.1667, 0.1752], ["Ga", 0.0, 0.5, 0.2159], ["Ga", 0.1667, 0.8333, 0.2159], ["Ga", 0.0, 0.0, 0.2159], ["Ga", 0.1667, 0.3333, 0.2159], ["Ga", 0.3333, 0.6667, 0.2159], ["Ga", 0.3333, 0.1667, 0.2159], ["Ga", 0.5, 0.5, 0.2159], ["Ga", 0.6667, 0.8333, 0.2159], ["Ga", 0.5, 0.0, 0.2159], ["Ga", 0.6667, 0.3333, 0.2159], ["Ga", 0.8333, 0.6667, 0.2159], ["Ga", 0.8333, 0.1667, 0.2159], ["N", 0.1667, 0.6667, 0.2292], ["N", 0.3333, 1.0, 0.2292], ["N", 0.1667, 0.1667, 0.2292], ["N", 0.3333, 0.5, 0.2292], ["N", 0.5, 0.8333, 0.2292], ["N", 0.5, 0.3333, 0.2292], ["N", 0.6667, 0.6667, 0.2292], ["N", 0.8333, 1.0, 0.2292], ["N", 0.6667, 0.1667, 0.2292], ["N", 0.8333, 0.5, 0.2292], ["N", 0.0, 0.8333, 0.2292], ["N", 1.0, 0.3333, 0.2292], ["H", 0.3333, 1.0, 0.2504], ["H", 0.1667, 0.1667, 0.2504], ["H", 0.3333, 0.5, 0.2504], ["H", 0.5, 0.8333, 0.2504], ["H", 0.6667, 0.6667, 0.2504], ["H", 0.6667, 0.1667, 0.2504], ["H", 0.8333, 0.5, 0.2504], ["H", 0.0, 0.8333, 0.2504], ["H", 1.0, 0.3333, 0.2504], ["O", 0.8221, 0.2507, 0.6808], ["Si", 0.7191, 0.6971, 0.6974], ["Si", 0.8844, 0.1765, 0.8951], ["Si", 0.4883, 0.9255, 0.8403], ["N", 0.3843, 0.7363, 0.838], ["O", 0.565, 0.506, 0.8922], ["O", 0.4914, 0.1191, 0.9163], ["O", 0.7264, 0.1266, 0.9059], ["Si", 0.9106, 0.2524, 0.7811], ["Si", 0.5349, 0.2033, 0.6325], ["O", 0.9705, 0.472, 0.6207], ["O", 0.5144, 0.8893, 0.923], ["N", 0.1215, 0.5754, 0.8032], ["O", 0.4198, 0.2293, 0.6182], ["O", 0.0579, 0.8163, 0.7473], ["Si", 0.4034, 0.4773, 0.6983], ["N", 0.3342, 0.8864, 0.7353], ["O", 0.7522, 0.8533, 0.7003], ["N", 0.34, 0.7003, 0.962], ["O", 0.5453, 0.2391, 0.6662], ["N", 0.1911, 0.2091, 0.7593], ["O", 0.0663, 0.4833, 0.9616], ["O", 0.3826, 0.8901, 0.6753], ["O", 0.5868, 0.8541, 0.7536], ["Si", 0.1883, 0.7935, 0.7553], ["O", 0.5535, 0.5844, 0.7649], ["Si", 0.1784, 0.65, 0.9476], ["N", 0.1997, 0.064, 0.8099], ["O", 0.6397, 0.8268, 0.9651], ["Al", 0.6233, 0.6771, 0.9024], ["O", 0.982, 0.8592, 0.6542], ["N", 0.1593, 0.29, 0.9582], ["Si", 0.5508, 0.725, 0.7745], ["O", 0.9125, 0.0126, 0.8177], ["Si", 0.382, 0.4094, 0.8283], ["O", 0.3819, 0.3302, 0.6855], ["Si", 0.6801, 0.677, 0.8236], ["N", 0.0154, 0.325, 0.9118], ["O", 0.4182, 0.9997, 0.8226], ["O", 0.1201, 0.0514, 0.9271], ["O", 0.8791, 0.2142, 0.9624], ["O", 0.0393, 0.9416, 0.8525], ["O", 0.96, 0.7931, 0.8936], ["O", 0.7243, 0.3732, 0.7196], ["O", 0.1343, 0.8333, 0.6961], ["O", 0.0747, 0.3938, 0.6656], ["Si", 0.8918, 0.0199, 0.7054], ["Si", 0.5682, 0.4641, 0.7827], ["O", 0.6867, 0.5554, 0.8063], ["O", 0.4795, 0.5592, 0.6198], ["O", 0.933, 0.6299, 0.8507], ["Si", 0.3027, 0.9158, 0.7016], ["O", 0.6449, 0.9629, 0.6614], ["O", 0.081, 0.4704, 0.8565], ["O", 0.2726, 0.4651, 0.821], ["N", 0.6081, 0.1292, 0.7484], ["Al", 0.1503, 0.4868, 0.8927], ["O", 0.0944, 0.3053, 0.6163], ["Si", 0.44, 0.6551, 0.8611], ["O", 0.7848, 0.0549, 0.7239], ["O", 0.2903, 0.4415, 0.7226], ["O", 0.173, 0.6243, 0.9149], ["N", 0.8654, 0.3723, 0.769], ["Si", 0.2257, 0.2051, 0.9376], ["Si", 0.0673, 0.0615, 0.8304], ["O", 0.382, 0.5606, 0.6716], ["Si", 0.0086, 0.8272, 0.7163], ["Si", 0.2516, 0.9358, 0.8149], ["Si", 0.7105, 0.3163, 0.7507], ["Si", 0.831, 0.4912, 0.6326], ["Al", 0.9678, 0.9405, 0.9085], ["O", 0.2415, 0.5651, 0.6255], ["O", 0.4681, 0.0263, 0.9656], ["O", 0.58, 0.762, 0.8768], ["Al", 0.7356, 0.3376, 0.6863], ["O", 0.1191, 0.7436, 0.9622], ["O", 0.8858, 0.2198, 0.8629], ["N", 0.326, 0.5177, 0.8811], ["N", 0.9173, 0.0824, 0.67], ["O", 0.778, 0.866, 0.626], ["O", 0.5144, 0.5799, 0.8371], ["Si", 0.0474, 0.5021, 0.7718], ["O", 0.957, 0.2909, 0.8127], ["O", 0.0037, 0.9696, 0.7143], ["O", 0.7863, 0.7446, 0.8487], ["N", 0.8348, 0.6357, 0.6195], ["O", 0.8543, 0.6921, 0.7099], ["N", 0.4161, 0.3461, 0.7992], ["Si", 0.3803, 0.186, 0.6819], ["Si", 0.9671, 0.2488, 0.6831], ["Si", 0.8286, 0.7559, 0.6414], ["O", 0.7564, 0.6551, 0.965], ["O", 0.3893, 0.6705, 0.7833], ["O", 0.6915, 0.3397, 0.6194], ["Si", 0.7576, 0.9711, 0.8078], ["O", 0.1725, 0.812, 0.8371], ["O", 0.8057, 0.1168, 0.6202], ["Si", 0.6853, 0.0239, 0.7498], ["O", 0.3452, 0.1805, 0.9581], ["O", 0.3204, 0.3027, 0.9124], ["N", 0.0329, 0.2228, 0.7124], ["O", 0.1209, 0.6247, 0.7492], ["Si", 0.0252, 0.3187, 0.9467], ["O", 0.7111, 0.6677, 0.6638], ["O", 0.8176, 0.482, 0.6648], ["O", 0.2571, 0.0722, 0.6613], ["O", 0.075, 0.3636, 0.7638], ["O", 0.5652, 0.5755, 0.7078], ["O", 0.7773, 0.8077, 0.9205], ["O", 0.6478, 0.9857, 0.8285], ["O", 0.9151, 0.0509, 0.8958], ["N", 0.5075, 0.0415, 0.6257], ["Si", 0.7728, 0.7997, 0.9538], ["Si", 0.2861, 0.1862, 0.7822], ["Si", 0.5599, 0.0266, 0.9036], ["N", 0.6723, 0.7935, 0.801], ["Si", 0.1545, 0.2988, 0.7377], ["O", 0.1823, 0.8605, 0.6236], ["Si", 0.1357, 0.9609, 0.6398], ["O", 0.5083, 0.6438, 0.9302], ["O", 0.3773, 0.1224, 0.7674], ["O", 0.375, 0.3303, 0.8569], ["Si", 0.3987, 0.412, 0.8872], ["Si", 0.3987, 0.6104, 0.64], ["O", 0.6199, 0.3019, 0.9603], ["N", 0.7927, 0.0803, 0.7789], ["Si", 0.492, 0.9207, 0.6502], ["O", 0.913, 0.9322, 0.9649], ["Al", 0.0734, 0.6265, 0.8366], ["Si", 0.4892, 0.7643, 0.9434], ["Si", 0.9405, 0.7734, 0.8607], ["Si", 0.0902, 0.4256, 0.6335], ["Si", 0.4896, 0.16, 0.9484], ["Si", 0.0191, 0.3049, 0.8432], ["O", 0.5005, 0.9745, 0.8726], ["O", 0.1082, 0.0481, 0.6161], ["O", 0.4545, 0.7754, 0.6337], ["O", 0.2328, 0.8513, 0.7859], ["Si", 0.7926, 0.016, 0.6455], ["N", 0.3842, 0.0947, 0.7089], ["O", 0.6206, 0.3791, 0.7647], ["Si", 0.2905, 0.6163, 0.8105], ["Si", 0.4321, 0.0674, 0.7424], ["O", 0.107, 0.2189, 0.8427]]}, "definitions": "The barrier for holes is the channel's valence edge less the insulator's, and that for electrons is the insulator's conduction edge less the channel's. By our own rule, the glass's valence edge passes over one filled level for every 20 anions, which in oxides usually puts it 0.2 to 0.7 eV under the highest, and with nitrogen can put it further. Its conduction edge passes over up to as many empty levels that are spread over fewer than ten atoms.", "notes_on_the_results": {"why_null": "Most of this design's stacks have no gap, so charge can cross their interfaces and pin the line-up. The mean barriers are left null, as are those of each stack with no gap."}, "run_times": ["r²SCAN and HSE06 on the channel's crystal (4 atoms): 11 s on 16 vCPUs (Intel Xeon).", "melt, quench and vibrations of the glass with PET-MAD, 6 runs (119 atoms): 1,418 to 2,712 s each on 4 vCPUs (AMD EPYC, Intel Xeon).", "r²SCAN relaxation of the glass in the DFT code, 6 runs (119 atoms): 96 to 355 s each on 16 vCPUs (AMD EPYC, Intel Xeon).", "levels of the glass in the DFT code, once with HSE06 and twice with dielectric-dependent PBE0, 6 runs (119 atoms): 161 to 348 s each on 16 vCPUs (AMD EPYC, Intel Xeon).", "melt and quench of the insulator on the channel with PET-MAD, 10 runs (312 atoms): 857 to 2,342 s each on 16 vCPUs (AMD EPYC, Intel Xeon).", "r²SCAN relaxation of the stack in the DFT code, 10 runs (402 atoms): 394 to 1,782 s each on 16 vCPUs (AMD EPYC, Intel Xeon)."]}